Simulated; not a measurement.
{"formula": "ZnTi9S16", "space_group": "Pc", "property": "magnetic ground state among collinear orders", "method": {"name": "r²SCAN", "program": "dft", "known_error": "On metals with no moment on V to Ni or in an f shell in our tests, it told rightly whether a magnet has a net moment or is an antiferromagnet in 4 of 7, gave moments to 7 of 18 that have no magnetic order, and made weak magnets' moments several times too large. Its competing phases and elements may have used any of our builds. Put on one zero, their energies agreed within 0.13 meV per atom in nine of ten, but about one magnetic run in fifty ended in another state."}, "notes": ["The moments are spins alone, and a site's is that within a sphere whose radius is about 0.4 of its atom's shortest bond.", "A label such as Ti1 counts that element's sites, in the structure's order.", "Without a U, r²SCAN can turn an insulating sulfide or selenide with moments into a metal, as r²SCAN did GaV₄S₈ in our tests, though most such metals had no gap in HSE06 either."], "caution": "Some of these results are doubtful; see the notes after them.", "structure": {"cell": {"a": 7.035, "b": 13.964, "c": 12.034, "beta": 124.98}, "sites": [["Zn", "2a", -0.0066, 0.1247, -0.0048], ["Ti", "2a", 0.146, 0.3802, 0.8789], ["Ti", "2a", 0.1524, 0.1312, 0.3841], ["Ti", "2a", 0.6097, 0.3793, 0.8714], ["Ti", "2a", 0.6115, 0.0111, 0.6157], ["Ti", "2a", 0.6107, 0.2509, 0.616], ["Ti", "2a", 0.6169, 0.1312, 0.3802], ["Ti", "2a", 0.6228, 0.2595, 0.1202], ["Ti", "2a", 0.62, 0.497, 0.6228], ["Ti", "2a", 0.6288, 0.3781, 0.3786], ["S", "2a", 0.3666, 0.2569, 0.3682], ["S", "2a", 0.3683, 0.4949, 0.3709], ["S", "2a", 0.3736, 0.3771, 0.1249], ["S", "2a", 0.3753, 0.0062, 0.375], ["S", "2a", 0.3773, 0.255, 0.8777], ["S", "2a", 0.38, 0.1275, 0.6267], ["S", "2a", 0.3801, 0.3767, 0.626], ["S", "2a", 0.3927, 0.126, 0.1286], ["S", "2a", 0.8624, 0.1256, 0.1308], ["S", "2a", 0.8592, 0.3788, 0.1186], ["S", "2a", 0.8621, 0.1283, 0.622], ["S", "2a", 0.8697, 0.0119, 0.3675], ["S", "2a", 0.8706, 0.2619, 0.8673], ["S", "2a", 0.8678, 0.2526, 0.3721], ["S", "2a", 0.8718, 0.5003, 0.3737], ["S", "2a", 0.8754, 0.3751, 0.6258]], "relaxed_in": "r²SCAN", "starting_structure": "a calculated one from the Materials Project"}, "values": {"magnetic_order": "antiferromagnetic", "kind_of_order_is_decided_in_this_method": true, "net_moment_μB_per_formula_unit": 0.0, "site_moments_μB": {"Ti1": [0.32, -0.32], "Ti2": [0.47, -0.47], "Ti3": [0.24, -0.24], "Ti4": [0.21, -0.21], "Ti5": [0.39, -0.39], "Ti6": [0.36, -0.36], "Ti7": [0.08, -0.08], "Ti8": [0.08, -0.08], "Ti9": [0.09, -0.09]}, "list_of_orders": [{"order": "the ground state's order (spins opposed in all of the Ti3–Ti5 pairs at 3.54 Å, all of the Ti1–Ti3 pairs at 3.65 Å, none of the Ti1–Ti5 pairs at 3.66 Å and none of the Ti4–Ti6 pairs at 3.74 Å)", "energy_meV_per_magnetic_atom": -3.6}, {"order": "spins opposed in none of the Ti3–Ti5 pairs at 3.54 Å, all of the Ti1–Ti3 pairs at 3.65 Å, all of the Ti1–Ti5 pairs at 3.66 Å and all of the Ti4–Ti6 pairs at 3.74 Å", "energy_meV_per_magnetic_atom": -2.8}, {"order": "spins opposed in all of the Ti3–Ti5 pairs at 3.54 Å, all of the Ti1–Ti3 pairs at 3.65 Å, none of the Ti1–Ti5 pairs at 3.66 Å and all of the Ti4–Ti6 pairs at 3.74 Å", "energy_meV_per_magnetic_atom": -2.8}, {"order": "parallel spins", "energy_meV_per_magnetic_atom": 0}]}, "ground_state": {"method": "r²SCAN", "program": "dft", "energy_above_hull_meV_per_atom": 8}, "notes_on_the_results": {"notes": ["By their coarse meshes of k-points, the list's energies can be several meV off.", "Spins are parallel out to 3.32 Å, and opposed in all of the Ti3–Ti5 pairs at 3.56 Å and in none of the Ti1–Ti5 pairs at 3.71 Å. That leaves out the Ti atoms with smaller moments. DFT often gives a metal weak moments that the real one lacks, so this one's may not be real.", "This is the lowest state found from 62 collinear starts. The list's distances and energies, per magnetic atom, are from rougher runs with fewer k-points, on the structure relaxed from parallel spins. With the two compared states relaxed and with the full k-points, this state lies 6.0 meV per magnetic atom below parallel spins. The list leaves out further states, from −2.5 up. The atoms that count as magnetic here are 5/9 of the Ti."]}}